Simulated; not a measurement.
{"guest": "N", "face": "C54-TiSi₂(131)", "about": "N in place of Ti, from the face inwards. That bears on whether it gathers at the face of a growing film of TiSi2, or is buried in it. The face was cut from the crystal with a = 4.81, b = 8.27, c = 8.54 Å, with Si and Ti outermost.", "method": "Plane-wave PAW DFT in VASP 6.6.1, with its usual datasets at 450 eV. rev-vdW-DF2 made the structures, from the proposals of the learned potential PET-MAD. RPBE, BEEF-vdW and r²SCAN+rVV10 are single points on those, with all lengths scaled to each one's own lattice. The face is an ideal one, in a small cell with no other defect, and energies are electronic unless they say otherwise. The slab is Ti20Si40, 9.8 Å thick with its lowest 18 atoms held, in a cell of 0.74 nm² by 23.3 Å. Its k-mesh is 3×2 shifted for structures and 4×4 shifted for energies, which are extrapolated from a Gaussian smearing of 0.2 eV, and have a dipole correction. The slab's runs have no spin, and each state was tested for a magnet from one start in rev-vdW-DF2. Against rev-vdW-DF2's, lengths are +0.7% in RPBE, -0.1% in BEEF-vdW, -0.4% in r²SCAN+rVV10. The guest is counted from NH3 less 3/2 H2, in the gas, and the atom that it replaces from solid Ti, which needn't be in equilibrium with this compound.", "search": "One Ti atom was replaced in each of 4 of its planes. At each site, PET-MAD relaxed 32 starts up to 1.5 Å off the site, and DFT the lowest one or two that stayed within 2.4 Å of it and left the other atoms on theirs. Any structure in which whole planes of the film had slid was set aside, even if lower, since these values are for the unfaulted film. The guest may be lower between the atoms, on top of the face, or where a neighbour has filled the site, none of which is sought here, and nor is any barrier.", "known_errors": ["Our check against measurements, mostly quoted ones, had only lone atoms in pure metals, with no halogen and only two on a lattice site. It added the interstitials' zero-point energies. For the deepest H's energy against the enthalpy of solution in the bulk, in 14 cases (H), rev-vdW-DF2 was off by a mean 0.11 eV (24% of their mean size), and by 21% in the changes between them, which met our mark. The first figure is 42% in RPBE, 52% in BEEF-vdW and 23% in r²SCAN+rVV10. For the face's state against the deepest, beside the enthalpy of segregation, in 15 cases (C, S, Si and H), rev-vdW-DF2 was off by a mean 0.29 eV (23% of their mean size), and by 56% in the changes between them, which missed our mark. The first figure is 25% in RPBE, 25% in BEEF-vdW and 30% in r²SCAN+rVV10. Those on a lattice site were off by 0.70 eV (50%) and 0.75 eV (79%), against measurements that we had marked beforehand as weak.", "In random samples, the differences between a case's states and tops moved by a mean 0.01 eV (1% of their mean size) and at most 0.10 eV, in 174 cases, with two more k-points each way in rev-vdW-DF2. Lone atoms' formation energies then moved by a mean 0.01 eV (1% of their mean size) and at most 0.14 eV, in 171 cases. The Bader charges' grid wasn't tested.", "Our DFT code, a second code with its own datasets, differed on the energies between states and tops by a mean 0.02 eV (1% of their mean size) and at most 0.14 eV, in 122 cases, and in r²SCAN+rVV10 by a mean 0.02 eV (1% of their mean size) and at most 0.15 eV, in 122 cases. It didn't repeat the formation energies.", "On lattice sites, a larger slab moved those differences in rev-vdW-DF2 by a mean 0.11 eV (13% of their mean size) and at most 0.53 eV, in 18 cases, and the formation energies by a mean 0.09 eV (5% of their mean size) and at most 0.59 eV, in 20 cases.", "Between the atoms, a larger slab moved those differences in rev-vdW-DF2 by a mean 0.08 eV (4% of their mean size) and at most 0.37 eV, in 9 cases, and the formation energies by a mean 0.05 eV (4% of their mean size) and at most 0.20 eV, in 9 cases.", "With three times the starts, on the same potential, 1 of 119 states and 1 of 15 tops were new or over 0.05 eV lower."], "sites": [{"site_under_the_outermost_atoms_Å": 0.0, "the_guest_lies": "beside or over the vacancy, rather than in it", "formation_energy_eV": {"rev-vdW-DF2": 1.67, "RPBE": 2.13, "BEEF-vdW": 1.87, "r²SCAN+rVV10": 1.94, "range": "0.46 eV, 24% of their mean size", "signs": "agree"}, "energy_over_that_at_4.6_Å_eV": {"rev-vdW-DF2": -2.55, "RPBE": -2.46, "BEEF-vdW": -2.59, "r²SCAN+rVV10": -2.6, "range": "0.14 eV, 5% of their mean size", "signs": "agree"}, "in_rev-vdW-DF2": {"move_off_the_site_Å": 1.32, "height_over_the_clean_face's_outermost_atoms_Å": -0.55, "nearest_neighbours_Å": {"Si": [1.72, 1.73], "Ti": [2.2]}, "bader_charge_e": -1.96, "largest_move_of_a_film_atom_Å": 0.17, "it_and_its_neighbours_Å": "N 0.00 0.00 -0.55; Si -1.51 -0.83 -0.48; Si 1.50 -0.86 -0.44; Ti 0.03 -0.20 -2.74"}}, {"site_under_the_outermost_atoms_Å": 0.6, "the_guest_lies": "beside or over the vacancy, rather than in it", "formation_energy_eV": {"rev-vdW-DF2": 2.61, "RPBE": 2.99, "BEEF-vdW": 2.72, "r²SCAN+rVV10": 2.93, "range": "0.38 eV, 14% of their mean size", "signs": "agree"}, "energy_over_that_at_4.6_Å_eV": {"rev-vdW-DF2": -1.61, "RPBE": -1.61, "BEEF-vdW": -1.74, "r²SCAN+rVV10": -1.6, "range": "0.14 eV, 9% of their mean size", "signs": "agree"}, "in_rev-vdW-DF2": {"move_off_the_site_Å": 1.61, "height_over_the_clean_face's_outermost_atoms_Å": -0.02, "nearest_neighbours_Å": {"Si": [1.71, 1.71]}, "bader_charge_e": -1.96, "largest_move_of_a_film_atom_Å": 0.49, "it_and_its_neighbours_Å": "N 0.00 0.00 -0.02; Si 1.56 0.69 0.03; Si -1.47 0.88 0.01"}}, {"site_under_the_outermost_atoms_Å": 2.8, "the_guest_lies": "beside or over the vacancy, rather than in it", "formation_energy_eV": {"rev-vdW-DF2": 3.82, "RPBE": 4.25, "BEEF-vdW": 4.17, "r²SCAN+rVV10": 4.16, "range": "0.43 eV, 10% of their mean size", "signs": "agree"}, "energy_over_that_at_4.6_Å_eV": {"rev-vdW-DF2": -0.4, "RPBE": -0.35, "BEEF-vdW": -0.29, "r²SCAN+rVV10": -0.38, "range": "0.11 eV, 31% of their mean size", "signs": "agree"}, "in_rev-vdW-DF2": {"move_off_the_site_Å": 1.47, "height_over_the_clean_face's_outermost_atoms_Å": -2.46, "nearest_neighbours_Å": {"Si": [1.77, 1.78], "Ti": [1.97]}, "bader_charge_e": -1.94, "largest_move_of_a_film_atom_Å": 0.44, "it_and_its_neighbours_Å": "N 0.00 0.00 -2.46; Si 1.59 0.75 -2.26; Si -1.60 0.78 -2.43; Ti -0.03 -0.06 -0.49"}}, {"site_under_the_outermost_atoms_Å": 4.6, "the_guest_lies": "beside or over the vacancy, rather than in it", "formation_energy_eV": {"rev-vdW-DF2": 4.22, "RPBE": 4.6, "BEEF-vdW": 4.46, "r²SCAN+rVV10": 4.54, "range": "0.38 eV, 9% of their mean size", "signs": "agree"}, "in_rev-vdW-DF2": {"move_off_the_site_Å": 1.37, "height_over_the_clean_face's_outermost_atoms_Å": -4.25, "nearest_neighbours_Å": {"Si": [1.74, 1.74]}, "bader_charge_e": -1.97, "largest_move_of_a_film_atom_Å": 0.22, "it_and_its_neighbours_Å": "N 0.00 0.00 -4.25; Si 0.70 1.20 -5.29; Si -0.71 0.47 -2.73"}}], "doubts": ["Some of these results are doubtful; see the notes after them."], "notes_on_the_results": {"doubts": ["The state at 0.0 Å isn't the lowest that was found. A structure with the guest over 2.4 Å from the site lies 0.49 eV lower, in rev-vdW-DF2 on the structures' mesh, and such structures weren't sought for themselves.", "The state at 0.6 Å isn't the lowest that was found. A structure with the guest over 2.4 Å from the site lies 0.66 eV lower, in rev-vdW-DF2 on the structures' mesh, and such structures weren't sought for themselves."]}, "run_times": ["rev-vdW-DF2 single points on a crystal at several volumes in VASP, 2 runs (2 to 6 atoms): 539 to 784 s each on 16 vCPUs (AMD EPYC).", "RPBE single points on a crystal at several volumes in VASP, 2 runs (2 to 6 atoms): 63 to 281 s each on 16 vCPUs (AMD EPYC).", "BEEF-vdW single points on a crystal at several volumes in VASP, 2 runs (2 to 6 atoms): 542 to 917 s each on 16 vCPUs (AMD EPYC).", "r²SCAN+rVV10 single points on a crystal at several volumes in VASP, 2 runs (2 to 6 atoms): 160 to 1,004 s each on 16 vCPUs (AMD EPYC).", "a search with the learned potential PET-MAD, 5 runs (60 atoms): 58 to 70 s each on 16 vCPUs (AMD EPYC, Intel Xeon).", "rev-vdW-DF2 relaxation of a slab in VASP, with the learned potential PET-MAD choosing the steps, 12 runs (60 atoms): 492 to 1,246 s each on 16 vCPUs (AMD EPYC, Intel Xeon).", "rev-vdW-DF2 single point on a slab in VASP, with Bader's charges by critic2, 7 runs (60 atoms): 597 to 2,259 s each on 16 vCPUs (AMD EPYC, Intel Xeon).", "RPBE, BEEF-vdW and r²SCAN+rVV10 single points on a slab in VASP, 5 runs (60 atoms): 2,307 to 5,473 s each on 16 vCPUs (AMD EPYC, Intel Xeon).", "rev-vdW-DF2 test for spin in VASP, 5 runs (60 atoms): 1,289 to 1,679 s each on 16 vCPUs (AMD EPYC, Intel Xeon).", "rev-vdW-DF2 relaxation of a molecule, and its single points in four functionals, in VASP, 2 runs (2 to 4 atoms): 132 to 197 s each on 16 vCPUs (AMD EPYC, Intel Xeon)."]}